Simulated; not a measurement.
{"formula": "NaAsTe2", "space_group": "C2", "property": "refractive index and optical absorption", "method": {"name": "r²SCAN+rVV10 by independent particles, moved to HSE06's gap, without excitons, local fields, phonons or spin–orbit coupling", "program": "dft", "known_error": "In our tests on 54 crystals with direct gaps over 1.2 eV, it missed the refractive index measured below the gap by 3% on average, while Abbe numbers were about a quarter too high, and absorption near the edge was often only half the measured."}, "notes": ["If p, d or f levels of Te form a band edge, spin–orbit coupling mixes them, which can brighten a weak or forbidden transition, though not one that parity forbids, and can shrink the spread between polarisations.", "Coordinates of k are in the reciprocal axes of the conventional cell.", "The remaining notes are on the crystal's structure and ground state.", "Without spin–orbit coupling, a narrow gap in r²SCAN+rVV10 of a compound of Sb, Te, Hg or Tl can be too wide as well as too narrow.", "With spin–orbit coupling a gap in r²SCAN+rVV10 is usually too narrow, so it needn't be nearer the real one than the gap without."], "caution": "Some of these results are doubtful; see the notes after them.", "values": {"refractive_index_at_long_wavelengths": 3.52, "electronic_permittivity": 12.4, "refractive_index_at_589_nm": 4.54, "refractive_index_at_589_nm_by_polarisation": {"at 6° from c": 3.4, "along b": 3.86, "nearly perpendicular to the bc plane": 5.98}, "birefringence_at_long_wavelengths": 0.99, "birefringence_at_589_nm": 2.582, "abbe_number": null, "onset_of_direct_absorption_at_1_per_μm_eV": 1.29, "onset_above_band_gap_eV": 0.31, "onset_of_direct_absorption_at_10_per_μm_eV": 1.7, "direct_absorption_at_589_nm_per_μm": 40, "efficiency_of_an_ideal_solar_cell_0.5_μm_thick_by_direct_absorption_percent": 22.6}, "structure": {"cell": {"a": 13.513, "b": 6.054, "c": 6.326, "beta": 111.69}, "sites": [["Na", "4c", 0.1381, 0, 0.3878], ["As", "4c", 0.1415, 0.4816, 0.9542], ["Te", "4c", 0.1053, 0.5, 0.3316], ["Te", "4c", 0.1377, 0.044, 0.8856]], "relaxed_in": "r²SCAN+rVV10", "starting_structure": "a calculated one from the Alexandria database"}, "ground_state": {"method": "r²SCAN+rVV10", "program": "dft", "energy_above_hull_meV_per_atom": 26, "magnetic_order": "none"}, "notes_on_the_results": {"notes": ["Every transition is moved up by 0.36 eV, which makes the least direct gap 1.27 eV, as in HSE06. The band gap in HSE06 is 0.98 eV, and without phonons nothing is absorbed between the two.", "The transition across r²SCAN+rVV10's least direct gap, at a point near k = (1, 0.42, −0.5), is weak: its Kane energy 2|p|²/m is 0.35 eV, as a mean over polarisations. The first transition at that point whose mean Kane energy is 1 eV or more lies 0.56 eV higher.", "Some polarisation reaches 1 per μm at 1.27 eV, and at 1.38 eV all of them do, a spread of 0.11 eV. The first polarisation lies along b and the last at 36° from a, 90° apart.", "Up to 8 eV, the mean ε₂, smoothed by 0.1 eV, has peaks of 18 at 2.6 eV and 7.4 at 6.6 eV.", "Light of 589 nm lies above the direct gap, so the index there is the real part of a complex one, which we haven't tested and which can change fast with the wavelength. The mean index doesn't rise from 656 nm to 486, where it is 4.77 and 3.84, so it has no Abbe number.", "Sunlight (AM1.5G) offers 49.4 mA/cm² above the band gap of 0.98 eV, of which a film 500 nm thick on a mirror, with no reflection at its front, absorbs 36.0 by direct transitions. With only the radiative loss of a perfect absorber with that gap, a film's efficiency would be 22.6%.", "Spin–orbit coupling, which is left out, narrows the least direct gap by 0.11 eV, and may move the onsets by as much.", "The onsets share the error of HSE06's gap. In our tests on 27 semiconductors to which it gave under 1 eV, HSE06 missed the measured gap by 0.2 eV on average."]}, "run_times": {"this_property": ["HSE06 single point with band energies (8 atoms, 60 k-points, bands at 7 k-points): 40 s on 16 vCPUs (AMD EPYC).", "r²SCAN+rVV10 single point with independent-particle optics (8 atoms, 147 k-points, 99 bands, k·p interpolation between the k-points): 40 s on 4 vCPUs (AMD EPYC).", "r²SCAN+rVV10 single point with independent-particle optics (8 atoms, 147 k-points, 1 k-point for the optics, 14 empty bands): 30 s on 4 vCPUs (AMD EPYC).", "Together these used 15 vCPU-minutes."]}}